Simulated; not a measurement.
{"formula": "BaSnV2O8", "space_group": "C2/m", "property": "Seebeck coefficient against doping and temperature", "of": {"carriers": "electrons"}, "method": {"name": "Boltzmann equation at a constant relaxation time, on r²SCAN's bands with spin–orbit coupling", "program": "The DFT code and BoltzTraP2 26.3.1", "known_error": "In our only tests with gaps over 1 eV in r²SCAN, on three oxides and TiCoSb, whose gaps reach 2.2 eV, it fell short of all 14 measured coefficients, typically by a third."}, "notes": ["BoltzTraP2 interpolated the bands from 285 k-points that symmetry leaves distinct, and misses further points near the edges by about 1 meV.", "Each mass is that of one parabolic band with as many electrons and the same conductivity or Seebeck coefficient.", "While one sign of carrier conducts, the coefficient depends on how the relaxation time changes with energy, and not on its length. The second set of values has scattering in proportion to the density of states, which in doped crystals missed measurements by more, nearly always falling short, and sometimes had the wrong sign.", "Doping only moves the Fermi level in the static crystal's bands, which is crude at 10²¹ per cm³. Phonon drag and polarons are left out, and whether the crystal can be so doped or so heated isn't calculated.", "The remaining notes are on the crystal's structure and ground state.", "In our tests on thirteen oxides of pentavalent V, the gap in r²SCAN was from 13% narrower than the measured one to 30% wider, and more often wider."], "caution": "Some of these results are doubtful; see the notes after them.", "values": {"net_doping_per_cm3": [1e+18, 1e+19, 1e+20, 1e+21], "seebeck_coefficient_microvolt_per_K": {"300 K": [-721, -523, -325, -131], "600 K": [-772, -573, -374, -174], "900 K": [-792, -593, -395, -192]}, "seebeck_coefficient_with_scattering_by_density_of_states_microvolt_per_K": {"300 K": [-707, -509, -313, -136], "600 K": [-784, -586, -388, -192], "900 K": [-804, -605, -406, -204]}, "seebeck_coefficient_by_axis_microvolt_per_K": {"best conducting": {"300 K": [-728, -530, -332, -138], "600 K": [-778, -579, -380, -179], "900 K": [-795, -597, -398, -194]}, "second": {"300 K": [-702, -503, -304, -106], "600 K": [-749, -551, -352, -152], "900 K": [-776, -577, -379, -178]}, "third": {"300 K": [-702, -504, -307, -118], "600 K": [-769, -570, -372, -178], "900 K": [-823, -625, -427, -235]}}, "conductivity_over_relaxation_time_1e18_per_ohm_m_s": {"300 K": [0.0092, 0.092, 0.91, 8.6], "600 K": [0.0082, 0.081, 0.81, 7.8], "900 K": [0.0072, 0.072, 0.72, 6.9]}, "conductivity_over_relaxation_time_by_axis_1e18_per_ohm_m_s": {"best conducting": {"300 K": [0.02, 0.2, 2.0, 20], "600 K": [0.019, 0.19, 1.9, 18], "900 K": [0.017, 0.17, 1.7, 17]}, "second": {"300 K": [0.0069, 0.069, 0.68, 5.7], "600 K": [0.0051, 0.051, 0.5, 4.4], "900 K": [0.0041, 0.041, 0.41, 3.7]}, "third": {"300 K": [0.00047, 0.0047, 0.046, 0.39], "600 K": [0.00038, 0.0038, 0.037, 0.35], "900 K": [0.00035, 0.0035, 0.035, 0.34]}}, "fermi_level_above_the_conduction_band_bottom_eV": {"300 K": [-0.16, -0.1, -0.04, 0.04], "600 K": [-0.37, -0.25, -0.12, 0.01], "900 K": [-0.58, -0.4, -0.22, -0.02]}, "conductivity_mass_in_electron_masses": {"300 K": [3.1, 3.1, 3.1, 3.3], "600 K": [3.5, 3.5, 3.5, 3.6], "900 K": [3.9, 3.9, 3.9, 4.1]}, "seebeck_mass_in_electron_masses": {"300 K": [5.8, 5.8, 5.8, 5.1], "600 K": [4.3, 4.3, 4.3, 3.8], "900 K": [3.4, 3.4, 3.3, 3.0]}, "highest_power_factor_over_relaxation_time_1e10_W_per_m_K2_s": {"300 K": 16, "600 K": 24, "900 K": 25}, "doping_at_that_power_factor_per_cm3": {"300 K": 6e+20, "600 K": 9e+20, "900 K": 1e+21}, "seebeck_coefficient_at_that_power_factor_microvolt_per_K": {"300 K": -172, "600 K": -184, "900 K": -192}, "gap_of_these_bands_eV": 3.67}, "structure": {"cell": {"a": 8.68, "b": 5.67, "c": 7.754, "beta": 93.83}, "sites": [["Ba", "2a", 0, 0, 0], ["Sn", "2c", 0, 0, 0.5], ["V", "4i", 0.3736, 0, 0.7109], ["O", "4i", 0.2324, 0, 0.55], ["O", "4i", 0.3087, 0, 0.9066], ["O", "8j", 0.0158, 0.2444, 0.3065]], "relaxed_in": "r²SCAN", "starting_structure": "a calculated one, made by putting other elements into a structure from the Materials Project or the Crystallography Open Database and relaxing it with the learned potential PET-OMat"}, "ground_state": {"method": "r²SCAN", "program": "dft", "energy_above_hull_meV_per_atom": 0, "magnetic_order": "none"}, "notes_on_the_results": {"notes": ["The bands have a gap of 3.67 eV, against a gap of 3.67 eV without spin–orbit coupling.", "Within 0.3 eV of their bottom, the conduction bands have minima at a point near k = (0, 0.62, 0) (2 valleys). Here k is in the reciprocal axes of the conventional cell. Valleys with a barrier of under 15 meV between them count as one.", "The values without an axis are for grains of all orientations side by side. In so low a symmetry the axes are the conductivity's principal ones, which are found anew at each doping and temperature. It can conduct under 5% as well along the third as it does at best, so the coefficient there is of little use.", "The highest power factor is sought among the dopings of 10¹⁷ to 10²¹ per cm³ that give the coefficient the carriers' own sign, and leave the Fermi level within 0.5 eV of the gap. At 900 K it is still rising at one of those limits."]}, "run_times": {"this_property": ["r²SCAN+SOC single point with band energies, 2 runs (12 atoms, 48 k-points): 16 s (bands at 60 k-points) and 34 s (bands at 265 k-points) on 16 vCPUs (AMD EPYC).", "BoltzTraP2, band interpolation and Boltzmann transport (12 atoms, 13 bands, 285 irreducible k-points): 6 s on 4 vCPUs (AMD EPYC).", "BoltzTraP2, band interpolation and search for valleys (12 atoms, 13 bands, 285 irreducible k-points): 2 s on 4 vCPUs (AMD EPYC).", "Together these used 14 vCPU-minutes."]}}